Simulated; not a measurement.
{"formula": "Hf3O3N2", "space_group": "Cm", "property": "surface energy and band edges", "of": {"face": "(1 1 0)", "terminations": ["ON, with O at 0.21 Å beneath it as cut", "2 N, with N at 0.24 Å beneath it as cut"]}, "method": {"name": "r²SCAN on a slab", "program": "dft"}, "notes": ["The cut breaks 6.8 Hf–N (2.10 to 2.15 Å) and 3.4 Hf–O (2.08 to 2.12 Å) bonds per nm², for the two new faces together.", "The slab's two sides differ, so its energy and stress are their means, and any pair of numbers is in the order of the terminations.", "The slab is bare and stoichiometric. A learned potential (PET-OMat) chose its cut.", "The values leave out spin–orbit coupling.", "The remaining notes are on the crystal's structure and ground state.", "The gap in r²SCAN is typically 20 to 30% too narrow, by our tests."], "caution": "Some of these results are doubtful; see the notes after them.", "values": {"mean_surface_energy_J_per_m2": null, "ionisation_energy_eV": null, "electron_affinity_eV": null}, "structure": {"cell": {"a": 10.465, "b": 4.037, "c": 10.541, "beta": 90.37}, "sites": [["Hf", "2a", 0, 0, 0], ["Hf", "2a", 0.0023, 0, 0.378], ["Hf", "2a", 0.0527, 0, 0.6809], ["Hf", "2a", 0.6686, 0, 0.1891], ["Hf", "2a", 0.7135, 0, 0.5004], ["Hf", "2a", 0.7164, 0, 0.8716], ["O", "2a", 0.1076, 0, 0.1846], ["O", "2a", 0.1689, 0, 0.866], ["O", "2a", 0.8147, 0, 0.3211], ["O", "2a", 0.8191, 0, 0.0563], ["O", "2a", 0.9043, 0, 0.5531], ["O", "2a", 0.9083, 0, 0.8248], ["N", "2a", 0.1591, 0, 0.5114], ["N", "2a", 0.5565, 0, 0.3553], ["N", "2a", 0.5621, 0, 0.0102], ["N", "2a", 0.6225, 0, 0.6931]], "relaxed_in": "r²SCAN", "starting_structure": "a calculated one from the Alexandria database", "slab": {"atoms": 80, "thickness_A": 18.8, "surface_cell": {"a": 5.61, "b": 10.54, "gamma": 90.3}}}, "ground_state": {"method": "r²SCAN", "program": "dft", "energy_above_hull_meV_per_atom": 20, "magnetic_order": "none"}, "notes_on_the_results": {"notes": ["As cut, the slab has an electric field inside, from a polar cut or from charge that passes between its sides, and it wasn't relaxed. Another termination of this face needn't have one. Such a field tilts a slab's levels, and makes its energy depend on its thickness. So its figures are unreliable, and none is given as a value.", "The remaining notes are on the crystal's structure and ground state.", "The crystal lies 20 meV per atom above another structure of this formula, one from our own calculations in space group Cmc2_1."], "on_the_method": {"known_error": "None applies, since it gives no value."}}, "run_times": {"this_property": ["The learned potential PET-OMat, first guess at the structure, which DFT may not use (16 atoms): 9 s on 4 vCPUs (AMD EPYC).", "The learned potential PET-OMat, screening and relaxations of candidate slabs, 5 runs (at most 128 atoms): from 41 s (1 face) to 6.6 min (17 faces) on 16 vCPUs, summing to 13 min.", "r²SCAN relaxation in a fixed cell, 2 runs (4 k-points, cell with vacuum): 80 s (96 atoms, 7 steps) and 2.0 min (144 atoms, 6 steps) on 16 vCPUs (AMD EPYC).", "r²SCAN single point, 15 runs: from 20 s (32 atoms, 25 k-points, cell with vacuum) to 12 min (80 atoms, 70 k-points, cell with vacuum) on 16 vCPUs (AMD EPYC), summing to 36 min.", "r²SCAN single point, 5 runs (16 atoms): from 9 s (48 k-points) to 25 s (60 k-points) on 4 vCPUs (AMD EPYC), summing to 79 s.", "r²SCAN single point with band energies (144 atoms, 4 k-points, bands at 14 k-points, cell with vacuum): 5.6 min on 16 vCPUs (AMD EPYC).", "r²SCAN single point with band energies, 2 runs (16 atoms, bands at 1 k-point): 7 s (24 k-points) and 8 s (30 k-points) on 4 vCPUs (AMD EPYC).", "HSE06 single point with band energies (16 atoms, 24 k-points, bands at 3 k-points): 27 s on 16 vCPUs (AMD EPYC).", "HSE06 single point (96 atoms, 4 k-points, cell with vacuum): 5.4 min on 16 vCPUs (AMD EPYC).", "Together these used 17 vCPU-hours.", "These runs were for 5 cuts of its faces together."]}}